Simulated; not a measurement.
{"formula": "CaMnO(AsO4)", "space_group": "P2_12_12_1", "property": "relaxed structure and formation energy", "method": {"name": "r²SCAN+U (U = 1.7 eV on Mn)", "program": "dft", "known_error": "On oxides and halides with a U in our tests, it missed measured formation enthalpies by 0.03 eV per atom and volumes by 1% on average. Its competing phases and elements may have used any of our builds. Put on one zero, their energies agreed within 0.13 meV per atom in nine of ten, but about one magnetic run in fifty ended in another state."}, "notes": ["The hull is built from a list of measured and predicted phases of these elements, in the same method. Most of those were relaxed by a learned potential and then loosely by DFT, which in a few left the potential's cell as it was.", "The energies of the metals with a U, and of O₂, F₂ and Cl₂, each have a shift that is fitted to measured formation enthalpies.", "A label such as O1 counts that element's sites, in the structure's order.", "The formation energy is relative to fcc Ca, Mn's fitted energy, black As (not its usual form) and O₂'s fitted energy.", "The relaxed crystal is itself among the listed phases, one from the Materials Project.", "In our tests on oxides, the gap in r²SCAN with a U missed measured ones by 0.5 eV on average, and was about as often too wide as too narrow.", "r²SCAN+U can choose the wrong magnetic order, or give one to a crystal that really has none."], "caution": "Some of these results are doubtful; see the notes after them.", "values": {"formation_energy_eV_per_atom": -2.246, "energy_above_hull_meV_per_atom": 24, "band_gap_eV": 1.55, "gap_is_direct": false, "least_direct_gap_eV": 1.67, "density_g_per_cm3": 4.17, "volume_Å3_per_atom": 12.43, "magnetic_order": "ferromagnetic", "kind_of_order_is_decided_in_this_method": true, "net_moment_μB_per_formula_unit": 4.0, "dimensions_of_bonding": 3, "is_polar": false, "nearest_neighbours_Å": {"As–O": 1.68, "Mn–O": 1.85, "Ca–O": 2.29}, "neighbours": {"Ca": "8 O at 2.29 to 2.80 Å", "Mn": "6 O (2 at 1.85 and 4 at 2.09 to 2.14 Å, the nearest two 176° apart) [MnO₆ octahedron, uneven bonds, angles 83 to 101°]", "As": "4 O at 1.68 to 1.71 Å [AsO₄ tetrahedron, angles 104 to 115°]", "O1": "2 Mn at 1.85 Å (105° apart) and 1 Ca at 2.29 Å", "O2": "1 As at 1.71 Å, 2 Mn at 2.09 and 2.10 Å and 1 Ca at 2.80 Å", "O3": "1 As at 1.68 Å and 2 Ca at 2.42 and 2.46 Å", "O4": "1 As at 1.70 Å, 1 Mn at 2.14 Å (As–O–Mn 121°) and 2 Ca at 2.54 and 2.67 Å", "O5": "1 As at 1.69 Å, 1 Mn at 2.13 Å (As–O–Mn 117°) and 2 Ca at 2.43 and 2.74 Å"}, "shortest_distances_of_other_pairs_Å": {"Mn–Mn": 2.93, "Ca–Mn": 3.4}, "lowest_mixture_of_other_formulas": [{"formula": "Ca2As2O7", "space_group": "P-1", "share_of_atoms": 0.688, "formation_energy_eV_per_atom": -2.371, "structure_is_by_analogy": true}, {"formula": "Mn2O3", "space_group": "Pbca", "share_of_atoms": 0.312, "formation_energy_eV_per_atom": -2.018, "structure_is_from": "the Materials Project"}], "energy_above_that_mixture_meV_per_atom": 14}, "structure": {"cell": {"a": 5.857, "b": 7.59, "c": 8.95}, "sites": [["Ca", "4a", 0.0203, 0.1574, 0.1651], ["Mn", "4a", 0.2497, 0.254, 0.504], ["As", "4a", 0.0203, 0.6028, 0.6931], ["O", "4a", 0.0054, 0.1346, 0.4206], ["O", "4a", 0.0092, 0.9245, 0.9223], ["O", "4a", 0.0942, 0.7671, 0.5774], ["O", "4a", 0.2339, 0.1311, 0.7193], ["O", "4a", 0.2453, 0.5814, 0.8107]], "relaxed_in": "r²SCAN+U (U = 1.7 eV on Mn)", "before_relaxation": {"source": "a calculated one from the Materials Project", "space_group": "P2_12_12_1", "cell": {"a": 5.934, "b": 7.7, "c": 9.078}, "sites": [["Ca", "4a", 0.0223, 0.1494, 0.1699], ["Mn", "4a", 0.248, 0.2534, 0.5032], ["As", "4a", 0.019, 0.6106, 0.684], ["O", "4a", 0.0029, 0.1317, 0.4231], ["O", "4a", 0.008, 0.9291, 0.9313], ["O", "4a", 0.0875, 0.7738, 0.5662], ["O", "4a", 0.2348, 0.1353, 0.7242], ["O", "4a", 0.2491, 0.5948, 0.8003]]}}, "notes_on_the_results": {"notes": ["DFT reaches this structure both by itself and after a learned potential has taken the relaxation's first steps. No distortion of lower symmetry was looked for, except any that an order of spins or orbitals brings, so the crystal may be unstable against one.", "Through its 8 O, Ca shares edges with 2 Ca, 4 Mn and 2 As, and corners with 2 Ca and 3 As. Through its 6 O, Mn shares edges with 4 Ca and 2 Mn, and corners with 4 As. Through its 4 O, As shares edges with 2 Ca, and corners with 3 Ca and 4 Mn.", "The crystal lies 24 meV per atom above another structure of this formula, one from our own calculations in space group C2/c. That structure has a formation energy of −2.271 eV per atom and 12.0 Å³ per atom, and is listed with 16 atoms in its primitive cell. On its own mesh of k-points, that structure's gap is 1.7 eV in r²SCAN+U (a full calculation may find another magnetic order, and a gap that differs by about 1 eV).", "The gap depends on the magnetic order: on the k-points of the final runs in r²SCAN+U, an order with opposed spins at +0.5 meV per Mn has a gap about 0.3 eV wider than the given order's.", "Occupations of the d shells' natural orbitals, out of 1 for each spin, with U = 1.7 eV on Mn: Mn, majority 1.00 × 2, 0.99, 0.98, 0.47 and minority 0.25, 0.12, 0.11, 0.09, 0.04.", "The electrons with a U may settle in several states, and this is the lowest that a search found in this cell.", "The band gap is indirect, from Γ to the zone-boundary point k = (0.5, 0, 0.5). Both edges of the gap belong to the majority spin. The least direct gap within one spin lies at the zone-boundary point k = (0.5, 0, 0.5). Here k is in the reciprocal axes of the conventional cell."]}, "run_times": {"relaxation_and_ground_state": ["The learned potential PET-OMat, first guess at the structure, which DFT may not use (32 atoms): 9 s on 4 vCPUs (AMD EPYC).", "r²SCAN+U single point, 7 runs (32 atoms, spin-polarised): from 17 s (16 k-points, light settings) to 1.9 min (120 k-points) on 4 vCPUs, summing to 5.8 min.", "r²SCAN+U single point (32 atoms, 128 k-points, spin-polarised): 67 s on 16 vCPUs (AMD EPYC).", "r²SCAN+U search for the lowest filling of the orbitals, 3 runs (32 atoms, 8 k-points, spin-polarised, light settings): 21 to 43 s each on 4 vCPUs, summing to 98 s.", "r²SCAN+U relaxation (32 atoms, 24 k-points, spin-polarised, 8 steps): 26 s on 16 vCPUs (AMD EPYC).", "r²SCAN+U relaxation (32 atoms, 16 k-points, spin-polarised, 6 steps): 49 s on 4 vCPUs (AMD EPYC 9R45).", "r²SCAN+U single point, 17 runs (spin-polarised): from 14 s (32 atoms, 24 k-points, light settings) to 1.7 min (64 atoms, 64 k-points) on 16 vCPUs, summing to 8.4 min.", "r²SCAN+U single point (32 atoms, 24 k-points, spin-polarised, light settings): 35 s on 4 vCPUs (AMD EPYC).", "r²SCAN+U single point with band energies (32 atoms, 128 k-points, bands at 54 k-points, spin-polarised): 7 s on one H100 GPU.", "r²SCAN+U single point with band energies (32 atoms, 128 k-points, bands at 25 k-points, spin-polarised): 2.5 min on 4 vCPUs (AMD EPYC 9R45).", "Together these used 3.4 vCPU-hours and 7 s of an H100."]}}